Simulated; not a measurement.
{"fragment": "OH", "formula": "HO", "covered_by": "acac*, 4 in the cell, or 2.3 a nm²", "abbreviations": {"acac": "acetylacetonate, C5H7O2"}, "face": "Mo(110)", "about": "Part of a network of reactions for the thermal atomic layer deposition of Mo on itself. The slab was cut from the crystal at rev-vdW-DF2's lattice (a = 3.149 Å), and is 6.7 Å thick, with its lowest 50% of atoms held. In rev-vdW-DF2's tests of this slab with Cl, CO and an adatom, a finer k-mesh than the energies' moved an energy of adsorption by up to 0.03 eV (1.5%), a wider cell (where the site was the same) by 0.02 eV (0.8%), and more held layers by 0.02 eV (0.9%), where the percentages are of those energies' mean size. ", "method": "Plane-wave PAW DFT in our DFT code. rev-vdW-DF2 made the structures and vibrations, from starts that learned potentials proposed, and r²SCAN+rVV10, optB88-vdW and RPBE are single points on those structures. optB88-vdW is close kin to rev-vdW-DF2, so their agreement shows little. RPBE has no dispersion, so it binds large fragments too weakly, to the slab and to each other. A star marks what is adsorbed. Energies are electronic, with no zero-point energy unless they say so. PET-MAD ran with D3 dispersion. The slab is Mo100, with its lowest 50 atoms held, in a cell of 1.75 nm² by 25 Å, with a dipole correction. Its k-mesh is 2×2 shifted for structures and 3×3 for energies, which are extrapolated from a Gaussian smearing of 0.2 eV. Each energy had a search for lower electronic states. rev-vdW-DF2's also tested for a magnet, and the other methods have spin only where it found one. In a bond or a structure the slab's atoms are marked (s) and the layer's (l), and z is from the slab's highest atom under the layer alone. Atoms count as bonded within 1.22 times the sum of their covalent radii plus 0.1 Å, and hollows of different stacking aren't told apart. Wavenumbers are with the slab held still, so by the reduced mass the stretch of a bond to one of its atoms is too low, by up to about half where that atom is much the lighter. The layer is held still too, so the stretch of a heavy atom's bond to one of its light atoms can be several times too low. The layer's copies are spectators, and whatever the equation names is added to them. Every structure has that same count, which stay whole on the slab but are arranged anew, and its energy is taken against the layer alone, as its own search arranged it, which needn't be the lowest way. What is added can squeeze the spectators into the rest of a small cell, which can cost more than on a wide face at this coverage. Only a metal atom that is added, bare or in a complex, may bond to spectators, and not if one of its ligands is their like. Any other bond to one counts as another species, and so as another step. Whether such a layer would form, or last at a process's temperature, isn't tested here.", "the_layer_alone_in_rev-vdW-DF2": {"copies_by_their_bonds": {"C to 1 Mo (×2); C to 2 Mo; O to 2 Mo (×2)": 3, "C to 2 Mo (×3); O to 2 Mo; O to 3 Mo": 1}}, "known_errors": ["Against 9 binding energies of H, O and small molecules on Ru, Rh and Ir, derived from measurements, the mean absolute error was 0.33 eV (29% of the mean size) in rev-vdW-DF2, 0.49 (43%) in r²SCAN+rVV10, 0.33 (29%) in optB88-vdW and 0.29 (25%) in RPBE. In rev-vdW-DF2, all of them were too strong. RPBE's error is mostly that of NH₃ and two alkanes, which it binds too weakly or not at all. In rev-vdW-DF2, 7 differences between them of over 0.2 eV (0.61 on average) were 25% off, and 100% had the right sign. So rev-vdW-DF2 missed our pass mark (0.2 eV and 25%, with differences under 50% off and 85% right in sign). Trends between faces are barely tested. No measured case had a halogen, a precursor or a large ligand, or was on Mo or a compound.", "That check is of clean faces. Among spectators only two values were checked, water's binding among O on Ru and CO's barrier to burning among O on Rh (with 0.44 of a layer, against the measured 0.5), and the mean absolute error was 0.18 eV (20% of the mean size) in rev-vdW-DF2, 0.33 (37%) in r²SCAN+rVV10, 0.18 (21%) in optB88-vdW and 0.27 (30%) in RPBE. These are too few for a pass.", "A lower arrangement may exist. A fragment that is no step's reactant has seldom had such a start.", "Of 161 random states and tops on covered faces, a search twice as long from another seed found one lower by over 0.1 eV for 29 (18%), by 1.12 eV at most, and only a higher one for 25. It found one for 1 of the 2 that had none.", "In 14 random cases with no spin in the narrower cells, VASP's r²SCAN+rVV10 gave the saddles' heights over their two ends within 0.008 eV of this program's on average (1.0% of their mean size), and 0.04 eV at worst."], "search": "The learned potential PET-MAD relaxed 73 starts, and then 32 changes to the lowest. Some were set aside, as a spectator broke up (15 starts). Another learned potential relaxed the lowest again. DFT relaxed 4 of the proposed structures.", "reaction": "H2O(g) → OH* + 0.5 H2(g)", "its_energy_eV": {"covered": {"rev-vdW-DF2": -1.23, "r²SCAN+rVV10": -1.36, "optB88-vdW": -1.28, "RPBE": -0.63, "range": "0.73 eV, 65% of their mean size (0.13 eV without RPBE)", "signs": "agree"}, "clean": {"rev-vdW-DF2": -1.41, "r²SCAN+rVV10": -1.56, "optB88-vdW": -1.47, "RPBE": -0.88}}, "rise_from_the_clean_face_eV": {"rev-vdW-DF2": 0.18, "r²SCAN+rVV10": 0.2, "optB88-vdW": 0.19, "RPBE": 0.25, "range": "0.07 eV, 34% of their mean size (0.02 eV without RPBE)", "signs": "agree"}, "in_rev-vdW-DF2": {"bonded": "O to 3 Mo", "bonded_on_the_clean_face": "O to 3 Mo", "bonds_to_the_slab_Å": {"O1–Mo(s)": [2.13, 2.24, 2.25]}, "own_bonds_Å": {"O1–H2": 0.97}, "bader_charge_e": -0.65, "bader_charges_e": {"O1": -1.21, "H2": 0.56}, "work_function_eV": {"the_layer_alone": 3.71, "with_it": 3.57}, "wavenumbers_cm-1": "229 269 417 495 561 3618", "to_the_nearest_spectators_Å": ["O1–C(l) 3.16", "H2–H(l) 3.27", "H2–H(l) 3.72"], "structure_Å": "O1 0.00 0.00 1.36; H2 0.13 -0.09 2.32; Mo(s) -1.49 -0.83 -0.11; Mo(s) 0.19 1.73 -0.05; Mo(s) 1.25 -0.90 -0.10; C(l) -2.44 0.80 3.21; H(l) 0.00 -3.12 3.53; H(l) 3.08 -2.30 2.89"}, "notes": ["Some of the clean face's values are from a cell of another width."], "run_times": ["a search for a fragment's layers with the learned potential PET-MAD (212 atoms): 4,289 s on 16 vCPUs (AMD EPYC).", "anneals by molecular dynamics, and relaxations with a learned potential, and not DFT (156 atoms): 136 s on one shared H100.", "relaxations with a learned potential, and not DFT, 2 runs (156 to 158 atoms): 1 to 3 s each on one shared H100.", "rev-vdW-DF2 relaxation of a slab in our DFT code, 9 runs (156 to 158 atoms): 291 to 1,745 s each on 16 vCPUs (AMD EPYC, Intel Xeon).", "a run of our DFT code that needed more memory, 5 runs (156 to 158 atoms): 296 to 956 s each on 16 vCPUs (AMD EPYC, Intel Xeon).", "rev-vdW-DF2 single point on a slab in our DFT code, with a search for lower electronic states, 5 runs (156 to 158 atoms): 298 to 485 s each on 32 vCPUs (AMD EPYC, Intel Xeon).", "a search for a fragment's poses with the learned potential PET-MAD (102 atoms): 209 s on 16 vCPUs (Intel Xeon).", "a search for a fragment's poses among spectators with the learned potential PET-MAD (158 atoms): 1,456 s on 16 vCPUs (Intel Xeon).", "r²SCAN+rVV10 single point on a slab in our DFT code, with a search for lower electronic states, 3 runs (156 to 158 atoms): 294 to 420 s each on 16 vCPUs (AMD EPYC).", "optB88-vdW single point on a slab in our DFT code, with a search for lower electronic states, 3 runs (156 to 158 atoms): 179 to 256 s each on 16 vCPUs (AMD EPYC, Intel Xeon).", "RPBE single point on a slab in our DFT code, with a search for lower electronic states, 3 runs (156 to 158 atoms): 100 to 149 s each on 16 vCPUs (AMD EPYC, Intel Xeon).", "rev-vdW-DF2 single point on a slab in our DFT code, with a search for lower electronic states, 2 runs (156 atoms): 78 to 82 s each on 16 vCPUs (AMD EPYC, Intel Xeon).", "rev-vdW-DF2 force constants of an adsorbate by finite differences in our DFT code (158 atoms): 1,340 s on 16 vCPUs (Intel Xeon)."]}